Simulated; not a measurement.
{"formula": "Pd4InSb12", "space_group": "Im-3", "property": "electric field gradients and quadrupole couplings", "method": {"name": "r²SCAN+rVV10", "program": "our DFT code", "known_error": "In our tests on 74 crystals, 83 quadrupole couplings of various elements lay typically 10% from the measured ones, and within 25% four times in five, though small ones can be far off."}, "notes": ["The gradients are for atoms at rest. Vzz is the tensor's principal value of largest size. A coupling is the size of eQVzz/h, for the isotope's tabulated quadrupole moment Q (Stone, IAEA, INDC(NDS)-0833, 2021).", "Spin–orbit coupling is left out, which can move the gradients at and beside In and Sb. In our tests it moved some heavy elements' by next to nothing, and Bi's in Bi₂Se₃ by over half.", "The gradient at Pd is what is left of large parts that cancel. In our repeats of gradients over 0.3 × 10²¹ V/m² that passed our other checks, our DFT code's and VASP's sizes differed by over a quarter at 3 of 36 sites of Pd and 12 of 55 of Pt."], "caution": "Some of these results are doubtful; see the notes after them.", "structure": {"cell": {"a": 9.5}, "sites": [["Pd", "8c", 0.25, 0.25, 0.25], ["In", "2a", 0, 0, 0], ["Sb", "24g", 0, 0.1537, 0.3436]], "relaxed_in": "r²SCAN+rVV10", "starting_structure": "a calculated one from the Alexandria database"}, "values": {"sites": {"Pd": {"Vzz_1e21_V_per_m2": -0.7, "asymmetry": 0.0, "isotope": "105Pd", "quadrupole_coupling_size_MHz": 11.1, "highest_NQR_line_MHz": 3.33}, "In": {"Vzz_1e21_V_per_m2": 0.0}, "Sb": {"Vzz_1e21_V_per_m2": -7.63, "asymmetry": 0.79, "Vzz_axis": "along ⟨100⟩", "isotope": "121Sb", "quadrupole_coupling_size_MHz": 100, "highest_NQR_line_MHz": 27.4}}}, "ground_state": {"method": "r²SCAN+rVV10", "program": "our DFT code", "energy_above_hull_meV_per_atom": 53, "magnetic_order": "none"}, "notes_on_the_results": {"notes": ["By Löwdin's projections, Sb's p orbital along the axis of Vzz holds 1.15 electrons, and the two across it 1.04 each on average. These counts move charge from anions to cations, so they compare only between sites with like neighbours, and to about 0.03 electron. In our tests an imbalance of under 0.2 electron followed the gradient poorly.", "At Pd, a coarser mesh of k-points may change the gradient by up to a quarter, or by 0.04 × 10²¹ V/m² where it is small."]}, "run_times": {"this_property": ["Our DFT code, r²SCAN+rVV10 single point with electric field gradients, 2 runs (17 atoms): 10 s (6×6×6 k-mesh) and 12 s (8×8×8 k-mesh) on 16 vCPUs.", "Our DFT code, r²SCAN+rVV10 single point (17 atoms, 6×6×6 k-mesh): 13 s on 16 vCPUs (Intel Xeon).", "Together these used 9.3 vCPU-minutes."]}}